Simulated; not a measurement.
{"formula": "LaRuAsF", "space_group": "P4/nmm", "property": "Mössbauer parameters", "of": {"nucleus": "99Ru"}, "method": {"name": "r²SCAN", "program": "dft", "known_error": "In our tests its isomer shifts missed 11 measured ones by 0.06 mm/s on average, of a range of 1.9."}, "notes": ["The parameters are for atoms at rest. Velocities are for the γ ray of 89.4 keV. The coupling is eQVzz, for the excited level's tabulated quadrupole moment Q of +231 mb (Stone, IAEA, INDC(NDS)-0833, 2021).", "The hyperfine field rests on the calculated magnetic order, leaves out its orbital and dipolar parts, which can be as large, and isn't given as a value. In our tests on two oxides, with parallel spins, it was 0.9 and 2.9 times the measured one.", "The isomer shift is against Ru metal, from the density at the nucleus by a straight line that is fitted to the measured shifts of 11 sites. Four of those are complex ions, which we calculated in salts of our own choice. We haven't compared this nucleus's calculated couplings with measured ones.", "The gradients are those of the magnetic state, whose order, uneven filling of the orbitals or slight distortion can give a site a gradient or an asymmetry that the structure's symmetry forbids."], "caution": "The crystal's structure or ground state is in some doubt; see the notes after the results.", "values": {"sites": {"Ru": {"isomer_shift_mm_per_s": -0.5, "quadrupole_coupling_mm_per_s": 0.14, "Vzz_1e21_V_per_m2": 1.77, "asymmetry": 0, "Vzz_axis": "along c", "contact_hyperfine_field_T": null}}}, "structure": {"origin_choice": 2, "cell": {"a": 4.162, "c": 8.281}, "sites": [["La", "2c", 0.25, 0.25, 0.3124], ["Ru", "2a", 0.75, 0.25, 0], ["As", "2c", 0.25, 0.25, 0.8456], ["F", "2b", 0.75, 0.25, 0.5]], "relaxed_in": "r²SCAN", "starting_structure": "a calculated one from the Alexandria database"}, "ground_state": {"method": "r²SCAN", "program": "dft", "energy_above_hull_meV_per_atom": 37, "magnetic_order": "ferromagnetic", "kind_of_order_is_decided_in_this_method": false}, "notes_on_the_results": {"notes": ["At Ru the calculation gives a contact hyperfine field of +2.1 T, counted as positive along the crystal's net spin moment.", "By Löwdin's projections, Ru's d orbitals hold 7.51 electrons, and dxy + dx²−y² − (dxz + dyz)/2 − dz² is −0.18, with z along the axis of Vzz. These counts move charge from anions to cations, so they compare only between sites with like neighbours, and to about 0.03 electron. A positive imbalance makes Vzz more positive, but uneven p orbitals, which aren't counted, often outweigh it.", "The remaining notes are on the crystal's structure and ground state.", "The magnetic order is undecided, since the lowest states are too close to rank with confidence. DFT often gives a metal weak moments that the real one lacks, so this one's may not be real."]}, "run_times": {"this_property": ["r²SCAN single point with electric field gradients, 2 runs (8 atoms, spin-polarised): 32 s (1,280 k-points) and 46 s (2,744 k-points) on 16 vCPUs (AMD EPYC).", "r²SCAN single point (8 atoms, 576 k-points, spin-polarised): 73 s on 4 vCPUs (AMD EPYC).", "Together these used 26 vCPU-minutes."]}}